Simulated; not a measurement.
{"formula": "Cu2HfTe3", "space_group": "C2/m", "property": "vacancy", "of": {"defect": "Cu vacancy", "site": ["Cu", "4i", 0.2859, 0, 0.5752], "charge": 0}, "method": {"name": "r²SCAN supercell, relaxed in a fixed cell", "program": "dft", "known_error": "In 25 pure metals the vacancy's energy was 0.3 eV from the measured one on average and up to 1.1 eV off, and five vacancies other than O's in compounds with a gap were 0.2 to 1.1 eV too low; no alloy or metallic compound was checked, and of magnetic compounds only two oxides, whose O vacancies were 0.3 and 0.9 eV too high."}, "notes": ["It is in a supercell of 72 atoms that repeats every 12.2 Å.", "This functional tends to spread holes that may really be localised, with a distortion and a deep level, and no starting structure was made to localise a single one.", "Only the neutral defect was calculated, though in a crystal with a gap a charged one may cost less.", "An element's sites are numbered in the order in which the structure lists them.", "The values leave out spin–orbit coupling.", "The remaining notes are on the crystal's structure and ground state.", "The ground state's two gaps alone don't show whether spin–orbit coupling has inverted the bands.", "r²SCAN puts Cu's and Ag's filled d levels too high, so such a compound's gap is typically 0.6 to 1.1 eV too narrow, and can close."], "caution": "Some of these results are doubtful; see the notes after them.", "structure": {"cell": {"a": 20.421, "b": 4.079, "c": 7.314, "beta": 98.89}, "sites": [["Cu", "4i", 0.0487, 0, 0.1492], ["Cu", "4i", 0.2859, 0, 0.5752], ["Hf", "4i", 0.3535, 0, 0.9469], ["Te", "4i", 0.0807, 0, 0.8226], ["Te", "4i", 0.2496, 0, 0.2176], ["Te", "4i", 0.4152, 0, 0.6389]], "relaxed_in": "r²SCAN", "starting_structure": "a measured one from the Crystallography Open Database"}, "values": {"formation_energy_with_its_atom_put_in_its_element_eV": -0.04, "the_same_with_no_atom_moved_eV": 0.02, "element_as": "fcc Cu (space group Fm-3m)", "change_of_net_moment_muB": null}, "ground_state": {"method": "r²SCAN", "program": "dft", "energy_above_hull_meV_per_atom": 0, "magnetic_order": "none"}, "notes_on_the_results": {"notes": ["Of the sites that DFT relaxed, the cheapest is Cu2. Since its energy is below zero, the perfect crystal would give up some Cu to the element.", "Relaxing moves the nearest atoms: 4 Te by 0.03 Å inwards on average; 2 Cu by 0.01 Å outwards; 1 Hf by 0.05 Å inwards.", "It has no moment in this cell, where both spins share an odd number of electrons equally, though a lone vacancy would have at least one unpaired. The crystal's gap in r²SCAN is 0.21 eV, and the vacancy leaves 1.0 holes in the valence band or near it. Electrons or holes crowd the band of so small a cell, and an estimate of that, 0.16 eV, has been taken off the energy. Even so, the vacancy's energy can lie 0.5 eV from a lone one's.", "A learned potential (PET-OMat) gave DFT its first guesses, and found no other low minimum by pushing the atoms around this vacancy. Also relaxed: Cu1, 0.64 eV higher (its largest move is Te's 0.10 Å)."]}, "run_times": {"this_property": ["The learned potential PET-OMat, relaxations of a supercell with a vacancy (71 atoms, 2 defect positions): 42 s on 16 vCPUs (AMD EPYC).", "r²SCAN relaxation in a fixed cell, 3 runs (9 k-points): from 81 s (72 atoms, 4 steps) to 95 s (71 atoms, 5 steps) on 16 vCPUs (AMD EPYC), summing to 4.3 min.", "r²SCAN single point, 8 runs: from 13 s (12 atoms, 162 k-points) to 2.3 min (71 atoms, 3×3×3 k-mesh) on 16 vCPUs (AMD EPYC), summing to 13 min.", "r²SCAN single point (12 atoms, 54 k-points): 32 s on 4 vCPUs (AMD EPYC).", "Together these used 4.8 vCPU-hours.", "Its runs, timed or not, include those on the perfect crystal, but not any shared ones behind its element's energy."]}}